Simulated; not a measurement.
{"formula": "BaPd2Zn2", "space_group": "I4/mmm", "property": "plasma frequency and Fermi velocity", "method": {"name": "r²SCAN", "program": "The DFT code and BoltzTraP2 26.3.1", "known_error": "In our tests on 28 metals, its plasma frequencies missed the measured ones by 13% in the median and were mostly too high, most of all in the magnets Fe and FeSn, at 1.7 and 2.6 times the measured."}, "notes": ["BoltzTraP2 interpolated the bands from 180 irreducible k-points. The sums over the Fermi surface are at 300 K, without spin–orbit coupling. The plasma frequency is Drude's, unscreened. All electrons are taken to have one mean free path λ, which isn't calculated. Correlations that make electrons heavier are left out."], "caution": "The crystal's structure or ground state is in some doubt; see the notes after the results.", "values": {"plasma_frequency_eV": 4.03, "rms_fermi_velocity_1e5_m_per_s": 6.2, "resistivity_times_mean_free_path_1e-16_ohm_m2": 20.3, "lowest_plasma_frequency_eV": 3.19, "highest_plasma_frequency_eV": 4.39, "resistivity_times_mean_free_path_along_best_axis_1e-16_ohm_m2": 17.3, "resistivity_times_mean_free_path_along_worst_axis_1e-16_ohm_m2": 31.6}, "structure": {"cell": {"a": 4.505, "c": 10.295}, "sites": [["Ba", "2a", 0, 0, 0], ["Pd", "4d", 0, 0.5, 0.25], ["Zn", "4e", 0, 0, 0.368]], "relaxed_in": "r²SCAN", "starting_structure": "a calculated one from the Alexandria database"}, "ground_state": {"method": "r²SCAN", "program": "dft", "energy_above_hull_meV_per_atom": 49, "magnetic_order": "none"}, "notes_on_the_results": {"notes": ["The plasma frequency is 4.39 eV in the ab plane and 3.19 along c, with a root mean square of 4.03. On their own k-mesh, these sums have 0.34 states per eV and atom at the Fermi level.", "The resistivity times λ is 17.3 × 10⁻¹⁶ Ω m² in the ab plane and 31.6 along c, with a harmonic mean of 20.3.", "The remaining notes are on the crystal's structure and ground state.", "Another structure of this formula, one from Alexandria in space group Fddd, lies 14 meV per atom below the crystal."]}, "run_times": {"this_property": ["r²SCAN single point with band energies, 3 runs (5 atoms, 432 k-points): from 18 s (bands at 84 k-points) to 22 s (bands at 320 k-points) on 4 vCPUs (Intel Xeon), summing to 58 s.", "BoltzTraP2, band interpolation and Boltzmann transport, 2 runs (5 atoms): 10 s (5 bands, 84 irreducible k-points) and 10 s (4 bands, 180 irreducible k-points) on 4 vCPUs (AMD EPYC).", "Together these used 5.2 vCPU-minutes."]}}